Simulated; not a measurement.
{"material": "amorphous Ti₇₁Bi₂₉ oxide", "nominal_atomic_percent": {"Bi": 10.16, "O": 64.97, "Ti": 24.87}, "how_its_cells_were_made": "The learned potential PET-MAD-S 1.6 cooled 6 melts of about 99 atoms (starting temperature 3500 to 4200 K) at 77 to 92 K/ps, with its pressure corrected to DFT's, to 45% of their starting temperature, and then to 300 K in a few ps. VASP, in r²SCAN+rVV10 without spin, then relaxed each glass's atoms and volume at 0 K. Springs kept the hot anions from pairing. So fast a quench leaves more disorder than a real glass has, and the composition may really crystallise or unmix.", "cell": "Number 4 of 6. One cell's values scatter about the glass's.", "atoms_in_the_cell": {"Bi": 10, "O": 63, "Ti": 24}, "structure": {"method": "A learned potential's quench, last relaxed in r²SCAN+rVV10 by our DFT code.", "cubic_cell_side_angstrom": 10.841, "positions_angstrom": {"Bi": [[10.48, 9.54, 1.02], [2.86, 7.7, 1.67], [6.0, 2.22, 5.21], [3.54, 0.97, 2.77], [1.26, 5.87, 5.14], [3.92, 4.77, 7.31], [5.34, 10.35, 8.52], [2.2, 1.91, 9.69], [0.58, 4.09, 2.0], [8.95, 6.92, 3.8]], "O": [[5.76, 9.43, 6.39], [1.08, 8.67, 7.63], [5.5, 0.87, 1.81], [5.92, 3.34, 10.29], [2.07, 9.8, 5.32], [8.89, 9.54, 7.16], [0.89, 4.03, 6.69], [2.73, 6.71, 6.76], [8.1, 1.28, 7.67], [8.49, 7.08, 7.18], [1.2, 1.98, 1.88], [0.03, 6.25, 7.77], [8.48, 8.93, 0.4], [4.12, 9.51, 1.82], [1.59, 10.63, 9.43], [8.55, 5.02, 5.66], [9.96, 2.73, 3.11], [4.29, 8.25, 4.51], [5.28, 4.37, 1.84], [8.48, 2.77, 10.38], [4.34, 5.25, 4.81], [9.43, 0.09, 9.77], [0.1, 4.94, 9.96], [8.68, 4.32, 8.29], [10.78, 2.57, 8.6], [6.06, 4.14, 6.85], [6.73, 6.54, 3.25], [6.88, 5.82, 8.99], [6.09, 7.87, 0.66], [3.29, 4.01, 9.33], [3.79, 2.45, 0.77], [0.03, 0.47, 7.05], [10.36, 5.03, 3.9], [4.53, 6.56, 8.29], [1.65, 7.64, 3.48], [6.99, 9.67, 2.67], [4.2, 1.08, 9.61], [10.6, 7.75, 5.37], [4.88, 5.95, 10.78], [7.6, 5.31, 0.74], [7.98, 8.6, 4.83], [9.95, 8.12, 9.26], [7.77, 0.49, 4.94], [2.31, 1.54, 7.44], [6.33, 10.76, 10.55], [7.41, 3.2, 4.07], [4.39, 2.82, 3.79], [3.41, 9.68, 7.42], [4.32, 6.49, 2.65], [10.17, 10.56, 4.69], [9.43, 0.34, 2.28], [0.27, 7.29, 0.79], [4.5, 0.32, 4.67], [4.41, 8.66, 9.46], [9.82, 8.74, 2.93], [2.12, 7.14, 9.64], [2.74, 4.86, 1.29], [1.16, 10.31, 2.79], [1.25, 1.75, 4.7], [2.04, 4.35, 3.6], [9.7, 2.35, 5.82], [6.31, 6.77, 6.06], [6.94, 8.59, 8.75]], "Ti": [[10.2, 7.9, 7.25], [2.99, 7.82, 8.19], [0.83, 2.16, 6.39], [5.71, 7.23, 9.63], [7.32, 8.44, 6.5], [5.39, 1.64, 0.12], [8.5, 10.2, 3.56], [4.0, 9.69, 5.53], [10.52, 4.44, 8.24], [7.43, 5.38, 7.06], [4.04, 4.28, 0.16], [0.36, 6.79, 9.93], [9.11, 3.57, 4.57], [7.49, 4.32, 10.07], [3.85, 4.51, 3.13], [0.17, 1.18, 3.2], [6.08, 6.05, 1.54], [5.89, 9.7, 1.29], [8.53, 9.29, 9.54], [0.77, 9.18, 4.23], [9.09, 0.45, 6.27], [5.3, 6.77, 4.46], [9.18, 1.73, 9.08], [1.6, 10.45, 7.68]]}}, "density": {"method": "The volume that VASP's r²SCAN+rVV10 gave after the learned potential's quench.", "known_error": "It was 4% from the measured density (root mean square) in 45 oxide glasses and dense films.", "g_per_cm3": 5.53}, "thermal_conductivity": {"method": "Calculated by the harmonic theory of Allen and Feldman, in r²SCAN+rVV10 without spin, by our plane-wave PAW DFT code. That relaxed the cell's atoms again at its volume, to 0.003 eV/Å, and found its force constants by perturbation theory, at 500 eV and Γ. They were interpolated to 4×4×4 wavevectors, with the long-ranged forces of the Born charges. A mode's diffusivity sums its couplings to the others by the heat flux, and we gave that sum's delta function a Gaussian's standard deviation of 1.1 meV, which is four spacings of the lower half of the modes. The modes have Bose–Einstein statistics, and the structure is frozen at every temperature. Anharmonicity, the long free paths of sound waves, any electrons' heat and a film's interfaces are left out.", "known_error": "It usually reads low, and it failed its check on films. For about 55 bulk oxide glasses at room temperature, it gave a median 0.8 of the measured value, and 0.65 to 1.1 for eight in ten. About a quarter of those were measured as diffusivities, which we multiplied by our own heat capacities. For 19 oxide and nitride films the median was 0.8 too, but that range was 0.5 to 1.6, and it predicted the changes between one laboratory's films no better than assuming none. In–Zn and In–Ga–Zn oxides read 0.45 to 0.75, and no oxide of Hf or Zr could be checked. Other temperatures are nearly unchecked, and the cold values can be much lower still, as Si₃N₄'s was at 100 K.", "at_300_k_w_per_m_k": 0.829, "along_x_y_and_z_at_300_k_w_per_m_k": [0.778, 1.0, 0.706], "by_temperature_w_per_m_k": {"100 K": 0.361, "150 K": 0.536, "200 K": 0.667, "250 K": 0.761, "300 K": 0.829, "400 K": 0.915, "500 K": 0.962, "600 K": 0.991}}, "dielectric_response": {"method": "Perturbation theory in r²SCAN+rVV10 by our DFT code, on a shifted 2×2×2 mesh, with the ions' part from the harmonic modes at Γ. One soft mode can dominate that part in a cell.", "known_error": "These weren't themselves checked against measurements. In 356 oxide cells both constants were a median 2% above those of a method in VASP, whose static constant erred by about 25% against measured oxides. That one was 1.6 to 1.8 times too high for five of nine films with much La or Zr, and only 0.4 to 0.6 of the four highest measured constants, those of Nb₂O₅, SrTa₂O₆, LaLuO₃ and a bismuth borate.", "electronic_dielectric_constant": 5.41, "static_dielectric_constant": 33.8, "mean_born_charges_e": {"Bi": 4.56, "O": -2.68, "Ti": 5.13}}, "run_times": ["r²SCAN+rVV10 relaxation, perturbation theory with a field and Allen–Feldman sums in our DFT code (97 atoms): 590 s on 16 vCPUs (AMD EPYC)."]}